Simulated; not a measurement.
{"formula": "Ag2MnF6", "space_group": "C2/m", "property": "relaxed structure and formation energy", "method": {"name": "r²SCAN+U (U = 1.7 eV on Mn)", "program": "dft", "known_error": "On oxides and halides with a U in our tests, it missed measured formation enthalpies by 0.03 eV per atom and volumes by 1% on average. Its competing phases and elements may have used any of our builds. Put on one zero, their energies agreed within 0.13 meV per atom in nine of ten, but about one magnetic run in fifty ended in another state."}, "notes": ["A learned potential took the relaxation's first steps, and DFT finished it. No distortion of lower symmetry was looked for, except any that an order of spins or orbitals brings, so the crystal may be unstable against one.", "The hull is built from a list of measured and predicted phases of these elements, in the same method. Most of those were relaxed by a learned potential and then loosely by DFT, which in a few left the potential's cell as it was.", "The energies of the metals with a U, and of O₂, F₂ and Cl₂, each have a shift that is fitted to measured formation enthalpies.", "In our tests on fluorides of Cr and Co, the method favoured the metal's higher valence by about 0.2 eV per metal atom, which bears on the energy above the hull.", "A label such as F1 counts that element's sites, in the structure's order.", "The formation energy is relative to fcc Ag, Mn's fitted energy and F₂'s fitted energy.", "In our tests on five chlorides and bromides, the gap in r²SCAN with a U was up to 1.5 eV too narrow. We have tested no fluoride, whose gap may be several eV too narrow.", "r²SCAN+U can choose the wrong magnetic order, or give one to a crystal that really has none."], "caution": "Some of these results are doubtful; see the notes after them.", "values": {"formation_energy_eV_per_atom": -2.008, "energy_above_hull_meV_per_atom": 0, "band_gap_eV": 1.52, "gap_is_direct": false, "least_direct_gap_eV": 1.64, "density_g_per_cm3": 5.26, "volume_Å3_per_atom": 13.49, "magnetic_order": "ferromagnetic", "kind_of_order_is_decided_in_this_method": false, "net_moment_μB_per_formula_unit": 3.0, "dimensions_of_bonding": 3, "is_polar": false, "nearest_neighbours_Å": {"Mn–F": 1.82, "Ag–F": 2.39}, "neighbours": {"Ag": "6 F (3 at 2.39, 1 at 2.41 and 2 at 2.48 Å) and 1 Ag at 2.92 Å", "Mn": "6 F (2 at 1.82 and 4 at 1.83 Å) [MnF₆ octahedron, angles 87 to 93°]", "F1": "1 Mn at 1.82 Å and 2 Ag at 2.39 and 2.41 Å", "F2": "1 Mn at 1.83 Å and 2 Ag at 2.39 and 2.48 Å"}, "shortest_distances_of_other_pairs_Å": {"Ag–Mn": 3.37}, "lowest_mixture_of_other_formulas": [{"formula": "Ag3MnF8", "space_group": "R-3", "share_of_atoms": 0.667, "formation_energy_eV_per_atom": -1.847, "structure_is_by_analogy": true}, {"formula": "AgMnF4", "space_group": "P2_1/c", "share_of_atoms": 0.333, "formation_energy_eV_per_atom": -2.283, "structure_is_from": "our own calculations"}], "energy_above_that_mixture_meV_per_atom": -16}, "structure": {"cell": {"a": 6.63, "b": 7.154, "c": 5.624, "beta": 114.47}, "sites": [["Ag", "4i", 0.354, 0, 0.6356], ["Mn", "2a", 0, 0, 0], ["F", "4i", 0.2815, 0, 0.0219], ["F", "8j", 0.0807, 0.175, 0.2594]], "relaxed_in": "r²SCAN+U (U = 1.7 eV on Mn)", "before_relaxation": {"source": "a calculated one from the Alexandria database", "space_group": "C2/m", "cell": {"a": 6.918, "b": 7.294, "c": 5.828, "beta": 116.64}, "sites": [["Ag", "4i", 0.3678, 0, 0.6478], ["Mn", "2a", 0, 0, 0], ["F", "4i", 0.2729, 0, 0.0067], ["F", "8j", 0.0974, 0.1752, 0.2616]]}}, "notes_on_the_results": {"notes": ["Through its 6 F, Ag shares edges with 3 Ag and 1 Mn, and corners with 4 Mn. Through its 6 F, Mn shares edges with 2 Ag, and corners with 8 Ag.", "Another structure of this formula, one from OQMD in space group P4_2/mnm, lies 6 meV per atom above the crystal.", "The magnetic order is undecided, since the lowest states are too close to rank with confidence.", "The gap depends on the order: in r²SCAN+U and on the same k-points, another state, with opposed spins and no net moment, has a gap that is 0.07 eV wider.", "Occupations of the d shells' natural orbitals, out of 1 for each spin, with U = 1.7 eV on Mn: Mn, majority 0.99 × 3, 0.43 × 2 and minority 0.28 × 2, 0.13, 0.12 × 2.", "The band gap is indirect, from the zone-boundary point k = (0, 0, 0.5) to the zone-boundary point k = (1, 0, −0.5). Both edges of the gap belong to the majority spin. The least direct gap within one spin lies at the zone-boundary point k = (0, 1, 0). Here k is in the reciprocal axes of the conventional cell."]}, "run_times": {"relaxation_and_ground_state": ["The learned potential PET-OMat, first guess at the structure, which DFT may not use (9 atoms): 8 s on 4 vCPUs (AMD EPYC).", "r²SCAN+U single point, 12 runs: from 5 s (9 atoms, 45 k-points, light settings) to 29 s (36 atoms, 12 k-points, spin-polarised, light settings) on 4 vCPUs (AMD EPYC), summing to 2.4 min.", "r²SCAN+U single point, 5 runs (spin-polarised): from 10 s (36 atoms, 16 k-points, light settings) to 39 s (36 atoms, 96 k-points) on 16 vCPUs (AMD EPYC), summing to 86 s.", "r²SCAN+U relaxation (9 atoms, 80 k-points, spin-polarised, 8 steps): 13 s on 16 vCPUs (AMD EPYC).", "r²SCAN+U single point with band energies, 3 runs (9 atoms, 384 k-points, spin-polarised): from 11 s (bands at 51 k-points) to 17 s (bands at 63 k-points) on 16 vCPUs (AMD EPYC), summing to 43 s.", "Together these used 48 vCPU-minutes."]}}